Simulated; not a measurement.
{"material": "amorphous SiO₂/largely crystalline HfO₂ with an oxide layer of 75% La and 25% Tc", "family": "dipole layers between amorphous silica and largely crystalline hafnia", "design": {"dopant": "La", "codopant": "Tc", "share": 25}, "added_cations_1e14_per_cm2": {"La": 5.44, "Tc": 1.81}, "method": "Learned potentials made this structure. NEP89 quenched the two films, and PET-MAD relaxed them, and then, with every mass set to 25 u, melted the middle of the stack at 5000 K, held it at 3200 K for 4.5 ps, cooled it to 1400 K in 9 ps and then to 100 K, and relaxed it. r²SCAN at 500 eV (PAW, Γ point, dipole correction) then relaxed it for up to 12 steps, towards 0.12 eV/Å. Atoms tagged 0 stayed where the potentials put them, and those tagged 2 moved as one body. The undoped stacks' and crystalline oxides' values were calculated beforehand in the DFT code, with the same PAW files. A threshold shift is the vacuum step of a blank, which is the same stack with a layer of HfO₂, less this stack's. In trials with Tc alone, no chain of bonds joined the silica to the hafnia in 8 of 11 cells. The shift of such a cell is that of two separate faces with the oxide between them, and not of a bonded gate stack.", "check_against_measurements": "This method missed its check: for six elements, differences between mean shifts were 0.32 V off, where 0.25 was allowed and predicting no change gives 0.44. That supports a large change's direction, and not its size. The other quantities are unchecked. No measured shift was compared for Tc.", "limits": "There is no silicon channel, gate metal or fixed charge, and the layer was put at the interface by hand. The potentials have no explicit long-range electrostatics. PET-MAD's energies favour large dipoles more than r²SCAN's do, so it probably exaggerates differences between layers. The slab's free faces can set its gap. The melt's height is fixed by an assumed volume for each oxide, which the added thickness mostly repeats.", "note": "This is one small glass. Its step scatters from glass to glass by 0.6 to 1.2 V, depending on the layer, so only the mean of many is a prediction. A state's shares are as the DFT code divides it among the atoms, and another division would give other shares.", "zero_of_the_shifts": "The blank only adds HfO₂ to HfO₂, which should shift nothing, yet its vacuum step lies 0.26 ± 0.05 V from that of the stack with no layer, for an unknown cause. So the zero of these shifts is unsure by about that much, and those from the blank were mostly more negative than the measured ones.", "threshold_shift_of_all_cells_V": {"mean": -0.511, "standard_error": 0.071, "cells": 113, "mean_from_the_stack_with_no_layer": -0.247}, "r2SCAN": {"vacuum_step_hafnia_less_silica_eV": -1.187, "slab_gap_eV": 1.659, "highest_filled_state_shares": {"O": 0.93, "Si": 0.03, "Hf": 0.01, "La": 0.04, "Tc": 0.0}, "lowest_empty_state_shares": {"O": 0.47, "Si": 0.01, "Hf": 0.0, "La": 0.01, "Tc": 0.51}, "threshold_shift_V": 0.303, "largest_force_left_eV_per_angstrom": 0.096, "dopants": {"La": {"effective_coordination_number": 4.61, "oxygen_bond_angstrom": 2.368, "share_of_its_oxygens_on_Si": 0.39, "share_of_its_oxygens_on_Hf": 0.46}, "Tc": {"effective_coordination_number": 4.12, "oxygen_bond_angstrom": 1.737, "share_of_its_oxygens_on_Si": 0.22, "share_of_its_oxygens_on_Hf": 0.11}}, "Si_O_Si_bridges": 42, "oxygens_on_one_Si": 12, "O_O_bonds": 0}, "structure_from_the_learned_potentials": {"cell_angstrom": [10.5, 10.5, 30.0], "elements": "O Si O O O O Si O O O Si O O Si O O Si Si Si O O Si O O O Si Si O Si O O O Si O O Si Si O O Si O Si O Si O O O O Si Si O O Si O O Si O O Si O O O O O O O Si O O O Si O O O Hf O O O O O Hf O O Hf O O Hf O O O Hf O O O Hf O O O Hf O Hf O O O O O O O O O O O Hf O O Hf Hf Hf O O Hf O O Hf Hf Hf Hf Hf Hf Hf O O O Hf Hf Hf O O O O O O Hf O O La Tc La La Tc La O O La O O O O O O La O O O O O O O", "tags": "010010001011001101110100101100110100100110001000000100100001011101101111112212221112112212212112212111222112122222112122222121222111111121111212111111111111111111111111", "positions_angstrom": [[7.891, 5.193, 6.212], [9.396, 1.792, 10.379], [6.822, 0.282, 7.942], [1.609, 0.13, 7.893], [2.241, 1.384, 9.932], [0.536, 1.276, 5.771], [8.693, 3.921, 6.876], [8.406, 7.182, 7.914], [7.989, 7.624, 15.725], [0.491, 7.145, 7.806], [9.142, 4.57, 10.01], [7.906, 1.842, 9.715], [2.058, 3.404, 5.262], [9.74, 7.282, 8.852], [9.768, 6.07, 9.942], [6.748, 8.82, 9.991], [4.563, 2.6, 8.151], [1.272, 8.327, 10.576], [3.974, 4.069, 10.674], [6.835, 6.858, 11.539], [5.439, 8.671, 7.645], [9.152, 8.775, 15.656], [3.94, 5.146, 5.124], [1.858, 6.798, 5.533], [5.458, 4.721, 10.803], [4.308, 0.776, 5.822], [6.647, 5.218, 11.774], [0.482, 1.26, 16.647], [6.03, 9.64, 8.796], [7.02, 7.79, 5.739], [5.86, 9.571, 16.513], [3.93, 0.779, 11.856], [7.302, 1.797, 8.208], [10.242, 8.544, 9.829], [4.41, 7.724, 5.378], [0.564, 7.515, 6.21], [6.908, 0.004, 15.786], [9.622, 7.086, 5.582], [4.414, 2.258, 5.074], [3.332, 0.269, 10.421], [9.481, 0.802, 11.624], [1.221, 1.483, 8.695], [6.127, 2.892, 8.249], [3.434, 6.524, 5.86], [0.948, 7.866, 12.068], [3.928, 3.719, 7.196], [5.436, 10.142, 5.465], [4.317, 1.161, 7.414], [8.194, 6.815, 6.333], [3.628, 3.622, 5.607], [8.135, 2.38, 6.924], [3.12, 5.076, 9.718], [0.884, 2.815, 6.192], [3.536, 6.479, 7.469], [10.205, 1.245, 9.085], [1.424, 10.497, 6.271], [8.848, 4.271, 8.437], [2.868, 0.084, 5.534], [5.616, 8.594, 6.029], [10.012, 3.308, 10.564], [0.703, 9.109, 5.952], [6.337, 4.912, 13.303], [4.797, 7.113, 9.703], [4.642, 10.267, 9.564], [10.112, 3.799, 6.103], [4.153, 2.756, 9.701], [3.414, 6.522, 9.09], [1.507, 2.741, 7.708], [4.785, 8.44, 11.992], [6.905, 3.539, 17.924], [5.698, 7.801, 10.849], [2.192, 7.427, 9.619], [8.489, 10.216, 16.27], [8.648, 1.496, 18.856], [10.075, 0.656, 23.397], [8.327, 10.039, 23.11], [4.657, 3.721, 19.158], [6.575, 9.717, 24.922], [8.326, 7.316, 22.918], [8.322, 2.066, 22.911], [10.292, 4.947, 19.547], [10.208, 6.081, 21.292], [4.396, 10.114, 14.175], [4.824, 8.57, 24.499], [10.089, 8.568, 20.588], [4.81, 1.201, 19.139], [1.324, 8.572, 24.503], [1.323, 4.793, 23.113], [1.464, 0.631, 19.286], [4.824, 10.04, 23.108], [8.324, 3.317, 24.497], [6.566, 1.003, 21.306], [8.325, 4.791, 23.11], [3.061, 6.182, 21.304], [8.132, 7.55, 20.745], [3.075, 2.025, 24.866], [3.079, 7.276, 24.875], [6.494, 8.64, 20.85], [6.574, 5.905, 23.402], [3.205, 0.908, 21.225], [8.54, 6.752, 17.484], [2.869, 8.771, 20.793], [4.822, 4.792, 23.111], [6.571, 7.277, 24.87], [6.573, 2.025, 24.864], [1.418, 3.635, 19.222], [9.911, 3.357, 20.687], [4.82, 7.317, 22.915], [6.976, 10.384, 14.166], [4.822, 2.066, 22.91], [10.071, 2.023, 24.869], [1.324, 10.041, 23.11], [3.074, 0.656, 23.396], [1.321, 7.319, 22.92], [6.423, 6.151, 21.153], [8.28, 2.037, 20.808], [8.326, 8.569, 24.501], [3.018, 4.854, 19.764], [3.073, 9.718, 24.923], [1.321, 2.068, 22.913], [4.823, 3.317, 24.496], [10.076, 9.716, 24.926], [10.072, 7.274, 24.879], [4.772, 7.675, 20.688], [10.074, 5.907, 23.404], [1.264, 2.134, 20.73], [1.322, 3.319, 24.499], [6.576, 0.654, 23.395], [3.073, 5.907, 23.403], [5.26, 2.461, 17.486], [10.058, 0.91, 21.253], [3.075, 3.395, 21.125], [3.258, 0.778, 17.108], [6.363, 5.038, 19.329], [1.263, 7.521, 20.899], [4.951, 2.33, 20.844], [6.573, 4.465, 24.924], [4.611, 6.208, 19.214], [6.68, 1.566, 16.254], [3.783, 6.786, 14.856], [1.856, 9.885, 15.104], [10.073, 4.464, 24.926], [3.322, 10.354, 19.469], [3.072, 4.465, 24.926], [10.108, 8.273, 16.891], [2.951, 8.264, 13.365], [5.365, 0.525, 13.018], [9.841, 9.971, 18.723], [8.74, 2.704, 16.984], [2.005, 0.897, 15.887], [4.292, 4.473, 14.17], [2.346, 2.114, 14.773], [2.273, 9.597, 10.832], [4.991, 7.586, 16.872], [6.553, 0.189, 11.818], [9.609, 4.92, 17.562], [9.717, 9.033, 14.198], [4.298, 3.57, 16.306], [8.218, 8.244, 18.788], [6.748, 3.446, 20.65], [8.749, 9.306, 12.222], [7.969, 4.593, 11.097], [6.65, 6.123, 17.536], [4.382, 8.77, 18.849], [3.378, 3.886, 12.138], [5.492, 2.118, 13.564], [8.35, 5.819, 19.528], [1.412, 6.253, 19.286]]}, "structure_after_r2SCAN": {"cell_angstrom": [10.5, 10.5, 30.0], "elements": "O Si O O O O Si O O O Si O O Si O O Si Si Si O O Si O O O Si Si O Si O O O Si O O Si Si O O Si O Si O Si O O O O Si Si O O Si O O Si O O Si O O O O O O O Si O O O Si O O O Hf O O O O O Hf O O Hf O O Hf O O O Hf O O O Hf O O O Hf O Hf O O O O O O O O O O O Hf O O Hf Hf Hf O O Hf O O Hf Hf Hf Hf Hf Hf Hf O O O Hf Hf Hf O O O O O O Hf O O La Tc La La Tc La O O La O O O O O O La O O O O O O O", "tags": "010010001011001101110100101100110100100110001000000100100001011101101111112212221112112212212112212111222112122222112122222121222111111121111212111111111111111111111111", "positions_angstrom": [[7.891, 5.193, 6.212], [9.393, 1.813, 10.384], [6.822, 0.282, 7.942], [1.609, 0.13, 7.893], [2.238, 1.371, 9.932], [0.536, 1.276, 5.771], [8.693, 3.921, 6.876], [8.406, 7.182, 7.914], [8.102, 7.284, 15.539], [0.491, 7.145, 7.806], [9.138, 4.573, 10.004], [7.912, 1.859, 9.707], [2.058, 3.404, 5.262], [9.74, 7.282, 8.852], [9.767, 6.067, 9.935], [6.768, 8.803, 9.972], [4.563, 2.6, 8.151], [1.325, 8.277, 10.559], [3.931, 4.068, 10.662], [6.81, 6.84, 11.546], [5.439, 8.671, 7.645], [9.192, 8.499, 15.49], [3.94, 5.146, 5.124], [1.858, 6.798, 5.533], [5.404, 4.726, 10.853], [4.308, 0.776, 5.822], [6.636, 5.201, 11.778], [0.482, 1.104, 16.512], [6.03, 9.64, 8.796], [7.02, 7.79, 5.739], [5.825, 9.18, 16.29], [3.936, 0.807, 11.811], [7.302, 1.797, 8.208], [10.268, 8.511, 9.871], [4.41, 7.724, 5.378], [0.564, 7.515, 6.21], [6.861, -0.327, 15.644], [9.622, 7.086, 5.582], [4.414, 2.258, 5.074], [3.31, 0.238, 10.406], [9.454, 0.836, 11.635], [1.221, 1.483, 8.695], [6.127, 2.892, 8.249], [3.434, 6.524, 5.86], [1.19, 7.604, 11.988], [3.928, 3.719, 7.196], [5.436, 10.142, 5.465], [4.317, 1.161, 7.414], [8.194, 6.815, 6.333], [3.628, 3.622, 5.607], [8.135, 2.38, 6.924], [3.091, 5.115, 9.735], [0.884, 2.815, 6.192], [3.536, 6.479, 7.469], [10.209, 1.253, 9.099], [1.424, 10.497, 6.271], [8.848, 4.271, 8.437], [2.868, 0.084, 5.534], [5.616, 8.594, 6.029], [10.012, 3.326, 10.58], [0.703, 9.109, 5.952], [6.378, 4.856, 13.304], [4.805, 7.103, 9.725], [4.625, 10.234, 9.557], [10.112, 3.799, 6.103], [4.134, 2.77, 9.688], [3.427, 6.539, 9.074], [1.507, 2.741, 7.708], [4.869, 8.547, 11.982], [6.877, 3.217, 17.732], [5.708, 7.808, 10.847], [2.247, 7.535, 9.486], [8.444, 9.9, 16.112], [8.682, 1.196, 18.699], [10.101, 0.314, 23.248], [8.354, 9.698, 22.961], [4.689, 3.38, 19.041], [6.602, 9.376, 24.773], [8.352, 6.974, 22.769], [8.349, 1.725, 22.762], [10.322, 4.595, 19.388], [10.228, 5.746, 21.136], [4.356, 10.138, 14.121], [4.851, 8.229, 24.35], [10.138, 8.242, 20.443], [4.803, 0.861, 18.995], [1.35, 8.23, 24.354], [1.35, 4.452, 22.964], [1.517, 0.278, 19.116], [4.85, 9.699, 22.958], [8.35, 2.976, 24.348], [6.596, 0.669, 21.15], [8.352, 4.45, 22.961], [3.089, 5.83, 21.158], [8.2, 7.188, 20.594], [3.102, 1.683, 24.717], [3.106, 6.935, 24.726], [6.544, 8.266, 20.693], [6.601, 5.563, 23.252], [3.226, 0.567, 21.102], [8.604, 6.434, 17.309], [2.906, 8.417, 20.704], [4.849, 4.451, 22.962], [6.598, 6.935, 24.721], [6.6, 1.684, 24.715], [1.448, 3.276, 19.082], [9.944, 3.027, 20.556], [4.847, 6.976, 22.766], [6.924, 10.152, 14.004], [4.849, 1.725, 22.761], [10.097, 1.682, 24.72], [1.35, 9.7, 22.961], [3.1, 0.314, 23.246], [1.348, 6.978, 22.771], [6.457, 5.792, 21.007], [8.316, 1.706, 20.653], [8.352, 8.228, 24.352], [3.043, 4.499, 19.63], [3.1, 9.376, 24.774], [1.347, 1.727, 22.764], [4.849, 2.976, 24.347], [10.102, 9.375, 24.777], [10.098, 6.933, 24.73], [4.819, 7.311, 20.563], [10.1, 5.566, 23.255], [1.284, 1.789, 20.58], [1.349, 2.978, 24.35], [6.603, 0.313, 23.246], [3.1, 5.566, 23.254], [5.196, 2.162, 17.341], [10.092, 0.57, 21.087], [3.096, 3.048, 20.984], [3.294, 0.727, 16.878], [6.411, 4.704, 19.16], [1.291, 7.18, 20.758], [4.999, 1.985, 20.694], [6.6, 4.124, 24.775], [4.65, 5.859, 19.068], [6.596, 1.21, 16.138], [3.778, 6.588, 14.775], [1.839, 9.703, 15.047], [10.1, 4.123, 24.777], [3.345, 9.999, 19.398], [3.099, 4.124, 24.777], [10.186, 8.047, 16.711], [2.973, 8.16, 13.364], [5.35, 0.487, 12.94], [9.86, 9.67, 18.57], [8.697, 2.391, 16.769], [1.994, 0.765, 15.726], [4.286, 4.312, 14.099], [2.279, 1.938, 14.556], [2.25, 9.593, 10.885], [4.972, 7.21, 16.788], [6.547, 0.273, 11.706], [9.64, 4.586, 17.397], [9.704, 8.858, 14.029], [4.257, 3.359, 16.214], [8.305, 7.893, 18.641], [6.798, 3.097, 20.461], [8.58, 9.364, 12.164], [7.937, 4.587, 11.058], [6.723, 5.814, 17.39], [4.391, 8.427, 18.738], [3.3, 3.811, 12.094], [5.556, 2.04, 13.568], [8.393, 5.472, 19.372], [1.431, 5.9, 19.145]]}, "run_times": ["melt and quench of 2 cells with the learned potential PET-MAD, 64 runs (168 atoms): 2,134 to 11,784 s each on 4 vCPUs (AMD EPYC, Intel Xeon).", "r²SCAN relaxation, 128 runs (168 atoms): 155 to 1,141 s each on 16 vCPUs (AMD EPYC, Intel Xeon).", "HSE06 single point, 4 runs (168 atoms): 984 to 2,833 s each on 16 vCPUs (AMD EPYC, Intel Xeon)."]}